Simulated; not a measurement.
{"formula": "Y3Zn4Si4", "space_group": "Immm", "property": "relaxed structure and formation energy", "method": {"name": "r²SCAN", "program": "dft", "known_error": "On alloys and other crystals with few anions or none in our tests, it missed measured formation enthalpies by 0.05 eV per atom and volumes by 1.5% on average. Its competing phases and elements may have used any of our builds. Put on one zero, their energies agreed within 0.13 meV per atom in nine of ten, but about one magnetic run in fifty ended in another state."}, "notes": ["A learned potential took the relaxation's first steps, and DFT finished it. No distortion of lower symmetry was looked for, except any that an order of spins or orbitals brings, so the crystal may be unstable against one.", "The hull is built from a list of measured and predicted phases of these elements, in the same method. Most of those were relaxed by a learned potential and then loosely by DFT, which in a few left the potential's cell as it was.", "In our tests the cohesive energies of 22 transition metals missed by 0.4 eV per atom on average, and a compound carries its elements' errors in proportion.", "The states at the Fermi level are averaged over about 0.1 eV.", "A label such as Y1 counts that element's sites, in the structure's order.", "The formation energy is relative to hcp Y (ferromagnetic in r²SCAN, unlike the real metal; the moments lower that metal by about 40 meV per Y atom), hcp Zn and diamond Si.", "Our list of phases has no other structure of this formula, so none was compared."], "values": {"formation_energy_eV_per_atom": -0.603, "energy_above_hull_meV_per_atom": 7, "cohesive_energy_eV_per_atom": 3.96, "band_gap_eV": 0.0, "states_at_fermi_level_per_eV_per_atom": 0.26, "unenhanced_sommerfeld_coefficient_mJ_per_K2_per_mol_of_atoms": 0.61, "density_g_per_cm3": 5.28, "volume_Å3_per_atom": 18.31, "magnetic_order": "none", "dimensions_of_bonding": 3, "is_polar": false, "nearest_neighbours_Å": {"Si–Si": 2.32, "Zn–Si": 2.33, "Y–Zn": 3.06, "Y–Si": 3.09}, "neighbours": {"Y1": "4 Zn at 3.06 Å and 8 Si at 3.10 Å", "Y2": "6 Si at 3.09 Å and 8 Zn (4 at 3.11, 2 at 3.29 and 2 at 3.31 Å)", "Zn1": "4 Si (2 at 2.50 and 2 at 2.51 Å), 4 Zn at 2.87 Å and 4 Y (2 at 3.29 and 2 at 3.31 Å)", "Zn2": "3 Si (1 at 2.33 and 2 at 2.34 Å) and 6 Y (2 at 3.06 and 4 at 3.11 Å)", "Si1": "1 Si at 2.32 Å, 2 Zn at 2.34 Å and 6 Y (2 at 3.09 and 4 at 3.10 Å)", "Si2": "5 Zn (1 at 2.33, 2 at 2.50 and 2 at 2.51 Å) and 4 Y at 3.09 Å"}, "lowest_mixture_of_other_formulas": [{"formula": "Y3Zn2Si4", "space_group": "C2/m", "share_of_atoms": 0.584, "formation_energy_eV_per_atom": -0.728, "structure_is_from": "Alexandria"}, {"formula": "YZn3Si", "space_group": "I4mm", "share_of_atoms": 0.39, "formation_energy_eV_per_atom": -0.474, "structure_is_by_analogy": true}, {"formula": "Si", "share_of_atoms": 0.026}], "energy_above_that_mixture_meV_per_atom": 7}, "structure": {"cell": {"a": 4.044, "b": 4.077, "c": 24.423}, "sites": [["Y", "2a", 0, 0, 0], ["Y", "4j", 0.5, 0, 0.3567], ["Zn", "4i", 0, 0, 0.2503], ["Zn", "4j", 0.5, 0, 0.0943], ["Si", "4i", 0, 0, 0.4524], ["Si", "4j", 0.5, 0, 0.1898]], "relaxed_in": "r²SCAN", "before_relaxation": {"source": "a calculated one from the Open Quantum Materials Database", "space_group": "Immm", "cell": {"a": 4.028, "b": 4.097, "c": 24.607}, "sites": [["Y", "2a", 0, 0, 0], ["Y", "4j", 0.5, 0, 0.3566], ["Zn", "4i", 0, 0, 0.2504], ["Zn", "4j", 0.5, 0, 0.094], ["Si", "4i", 0, 0, 0.4527], ["Si", "4j", 0.5, 0, 0.1894]]}}, "notes_on_the_results": {"notes": ["The relaxed crystal is itself among the listed phases, one from OQMD.", "No lower state came from starting with parallel spins."]}, "run_times": {"relaxation_and_ground_state": ["The learned potential PET-MAD, first guess at the structure, which DFT may not use (11 atoms): 13 s on 4 vCPUs (AMD EPYC).", "r²SCAN single point, 4 runs (11 atoms): from 11 s (144 k-points, light settings) to 17 s (144 k-points, spin-polarised, light settings) on 4 vCPUs (AMD EPYC), summing to 57 s.", "r²SCAN single point (11 atoms, 560 k-points): 9 s on 16 vCPUs (AMD EPYC).", "r²SCAN relaxation (11 atoms, 200 k-points, 5 steps): 10 s on 16 vCPUs (AMD EPYC).", "r²SCAN single point with band energies (11 atoms, 240 k-points, bands at 186 k-points): 10 s on 16 vCPUs (AMD EPYC).", "Together these used 12 vCPU-minutes."]}}